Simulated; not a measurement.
{"series": "Sc(N(CH3)2)2* + H* → Sc(N(CH3)2)* + HN(CH3)2*, on the clean faces of conductors", "what_changes": "the face", "about": "These values are gathered from the members' own records, and the series may have further members that aren't given here. A pair of members is compared in the methods that have both. The methods disagree on it if two put it in opposite orders, each by more than any stated margin, and it's otherwise too close to tell if one is within that margin. Signs are counted likewise. A percentage is null where the mean size is within the margin. Agreement between methods doesn't show that they're right.", "quantities": [{"quantity": "the reaction's energy, in eV", "methods_and_checks": ["Plane-wave PAW DFT. rev-vdW-DF2 made the structures and vibrations, from starts that learned potentials proposed, and r²SCAN+rVV10, optB88-vdW and RPBE are single points on those structures. optB88-vdW is close kin to rev-vdW-DF2, so their agreement shows little, and RPBE has no dispersion, so it binds large fragments too weakly. A star marks what is adsorbed. Each fragment is alone in its cell on a clean face, where a film that grows is crowded and rough. Energies are electronic, with no zero-point energy unless they say so. Against 9 binding energies of H, O and small molecules on Ru, Rh and Ir, derived from measurements, the mean absolute error was 0.33 eV (29% of the mean size) in rev-vdW-DF2, 0.49 (43%) in r²SCAN+rVV10, 0.33 (29%) in optB88-vdW and 0.29 (25%) in RPBE. In rev-vdW-DF2, all of them were too strong. RPBE's error is mostly that of NH₃ and two alkanes, which it binds too weakly or not at all. In rev-vdW-DF2, 7 differences between them of over 0.2 eV (0.61 on average) were 25% off, and 100% had the right sign. So rev-vdW-DF2 missed our pass mark (0.2 eV and 25%, with differences under 50% off and 85% right in sign). Trends between faces are barely tested. No measured case had a halogen, a precursor or a large ligand, or was on Mo or a compound. In all 26 whole reactions that were checked against tabulated enthalpies (of metal halides, carbonyls and RuO₄), all four methods put the way from the gaseous precursor to the film too far uphill, by a mean 1.6 to 1.9 eV a molecule (47% to 57% of the mean size). Their spread doesn't show this error, and how it's shared among the steps is unknown."], "members": [{"member": "Al₃Sc(111)", "rev-vdW-DF2": 0.7, "r²SCAN+rVV10": 0.72, "optB88-vdW": 0.78, "RPBE": 0.45}, {"member": "ScSi(010)", "rev-vdW-DF2": 1.34, "r²SCAN+rVV10": 1.38, "optB88-vdW": 1.4, "RPBE": 1.05}], "agreement": {"margin": 0.05, "all methods but RPBE": {"on_each_member's_sign": {"agree": 2, "disagree": 0}, "on_each_pair's_order": {"agree": 1, "disagree": 0}}, "all methods": {"on_each_member's_sign": {"agree": 2, "disagree": 0}, "on_each_pair's_order": {"agree": 1, "disagree": 0}}, "r²SCAN+rVV10 against rev-vdW-DF2": {"on_each_member's_sign": {"agree": 2, "disagree": 0}, "on_each_pair's_order": {"agree": 1, "disagree": 0}, "mean_difference": 0.03, "mean_absolute_difference_as_percent_of_the_mean_size": 2.9, "mean_absolute_difference_in_changes_between_members_as_percent_of_their_mean_size": 3.1}, "optB88-vdW against rev-vdW-DF2": {"on_each_member's_sign": {"agree": 2, "disagree": 0}, "on_each_pair's_order": {"agree": 1, "disagree": 0}, "mean_difference": 0.07, "mean_absolute_difference_as_percent_of_the_mean_size": 6.9, "mean_absolute_difference_in_changes_between_members_as_percent_of_their_mean_size": 3.1}, "RPBE against rev-vdW-DF2": {"on_each_member's_sign": {"agree": 2, "disagree": 0}, "on_each_pair's_order": {"agree": 1, "disagree": 0}, "mean_difference": -0.27, "mean_absolute_difference_as_percent_of_the_mean_size": 26.5, "mean_absolute_difference_in_changes_between_members_as_percent_of_their_mean_size": 6.3}}}, {"quantity": "the barrier, as the rise from the reactants to the highest of them, the top and the products, in eV", "methods_and_checks": ["Plane-wave PAW DFT. rev-vdW-DF2 made the structures and vibrations, from starts that learned potentials proposed, and r²SCAN+rVV10, optB88-vdW and RPBE are single points on those structures. optB88-vdW is close kin to rev-vdW-DF2, so their agreement shows little, and RPBE has no dispersion, so it binds large fragments too weakly. A star marks what is adsorbed. Each fragment is alone in its cell on a clean face, where a film that grows is crowded and rough. Energies are electronic, with no zero-point energy unless they say so. Against 15 barriers of small molecules on Ru, Rh, Ir and NiAl, derived from measurements (three are those of functionals that match molecular beams, one of them RPBE), the mean absolute error was 0.41 eV (46% of the mean size) in rev-vdW-DF2, 0.50 (55%) in r²SCAN+rVV10, 0.35 (39%) in optB88-vdW and 0.16 (18%) in RPBE. On average rev-vdW-DF2 put the 7 from the gas 0.56 eV (77%) too low, the 5 splittings on the surface 0.29 eV (31%) too low and the 3 recombinations 0.28 eV (22%) too high. In rev-vdW-DF2, 29 differences between them of over 0.2 eV (0.87 on average) were 58% off, and 86% had the right sign. So rev-vdW-DF2 missed our pass mark (0.2 eV and 25%, with differences under 50% off and 85% right in sign). RPBE met it. Trends between faces are barely tested. No measured case had a halogen, a precursor or a large ligand, or was on Mo or a silicide. In all 26 whole reactions that were checked against tabulated enthalpies (of metal halides, carbonyls and RuO₄), all four methods put the way from the gaseous precursor to the film too far uphill, by a mean 1.6 to 1.9 eV a molecule (47% to 57% of the mean size). Their spread doesn't show this error, and how it's shared among the steps is unknown."], "members": [{"member": "Al₃Sc(111)", "r²SCAN+rVV10": 1.37, "optB88-vdW": 1.37, "RPBE": 0.92}, {"member": "ScSi(010)", "note": "The minimum just before the top, with the reactants side by side, lies 0.67 eV below them apart, so the barrier from there is that much higher.", "rev-vdW-DF2": 1.61, "r²SCAN+rVV10": 1.72, "optB88-vdW": 1.69}]}]}